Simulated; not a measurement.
{"formula": "CaCuAu11", "space_group": "C2/m", "property": "electric field gradients and quadrupole couplings", "method": {"name": "r²SCAN", "program": "dft", "known_error": "These runs use's own PAW data, which differ from the ground state's."}, "notes": ["The gradients are for atoms at rest. Vzz is the tensor's principal value of largest size. A coupling is the size of eQVzz/h, for the isotope's tabulated quadrupole moment Q (Stone, IAEA, INDC(NDS)-0833, 2021). A site's number counts its element's sites in the structure's order.", "Spin–orbit coupling is left out, which can move the gradients at and beside Au. In our tests it moved some heavy elements' by next to nothing, and Bi's in Bi₂Se₃ by over half."], "caution": "Some of these results are doubtful; see the notes after them.", "structure": {"cell": {"a": 5.571, "b": 13.354, "c": 7.006, "beta": 112.01}, "sites": [["Ca", "2a", 0, 0, 0], ["Cu", "2d", 0, 0.5, 0.5], ["Au", "2c", 0, 0, 0.5], ["Au", "4e", 0.25, 0.25, 0], ["Au", "8j", 0.0965, 0.3947, 0.2196], ["Au", "8j", 0.1839, 0.1678, 0.352]], "relaxed_in": "r²SCAN", "starting_structure": "a calculated one from the Alexandria database"}, "values": {"sites": {"Ca": {"Vzz_1e21_V_per_m2": 0.45, "asymmetry": 0.57, "isotope": "43Ca", "quadrupole_coupling_size_MHz": 0.448, "highest_NQR_line_MHz": 0.093}, "Cu": {"Vzz_1e21_V_per_m2": 2.82, "asymmetry": 0.89, "isotope": "63Cu", "quadrupole_coupling_size_MHz": 15.0, "highest_NQR_line_MHz": 8.44}, "Au1": {"Vzz_1e21_V_per_m2": 17.8, "asymmetry": 0.68, "Vzz_axis": "at 73° to its shortest bond (to Au)", "isotope": "197Au", "quadrupole_coupling_size_MHz": 235, "highest_NQR_line_MHz": 126}, "Au2": {"Vzz_1e21_V_per_m2": -17.6, "asymmetry": 0.79, "Vzz_axis": "at 41° to its shortest bond (to Au)", "isotope": "197Au", "quadrupole_coupling_size_MHz": 232, "highest_NQR_line_MHz": 128}, "Au3": {"Vzz_1e21_V_per_m2": -21.1, "asymmetry": 0.26, "Vzz_axis": "at 35° to its shortest bond (to Cu)", "isotope": "197Au", "quadrupole_coupling_size_MHz": 279, "highest_NQR_line_MHz": 141}, "Au4": {"Vzz_1e21_V_per_m2": -13.3, "asymmetry": 0.89, "Vzz_axis": "at 49° to its shortest bond (to Cu)", "isotope": "197Au", "quadrupole_coupling_size_MHz": 175, "highest_NQR_line_MHz": 98.6}}}, "ground_state": {"method": "r²SCAN", "program": "dft", "energy_above_hull_meV_per_atom": 21, "magnetic_order": "none"}, "notes_on_the_results": {"notes": ["By Löwdin's projections in the DFT code, Au1's d orbitals hold 9.73 electrons, and dxy + dx²−y² − (dxz + dyz)/2 − dz² is −0.03, with z along the axis of Vzz; Au2's d orbitals hold 9.74 electrons, and dxy + dx²−y² − (dxz + dyz)/2 − dz² is +0.03, with z along the axis of Vzz; Au3's d orbitals hold 9.76 electrons, and dxy + dx²−y² − (dxz + dyz)/2 − dz² is +0.03, with z along the axis of Vzz. These counts move charge from anions to cations, so they compare only between sites with like neighbours, and to about 0.03 electron. A positive imbalance makes Vzz more positive, but uneven p orbitals, which aren't counted, often outweigh it.", "The gradient at Au1, Au2, Au3 and Au4 is less sure than the known error says. Those of linear gold(I) were 11 to 38% too small, and those of square-planar gold(III) up to 1.9 mm/s off, most of all where the measured one is near zero.", "At Ca and Cu, a coarser mesh of k-points may change the gradient by up to a quarter, or by 0.04 × 10²¹ V/m² where it is small.", "Where the asymmetry is near 1, Vzz's sign and axis say little."]}, "run_times": {"this_property": ["r²SCAN single point with electric field gradients (13 atoms, 864 k-points): 1.8 min on 16 vCPUs (Intel Xeon).", "r²SCAN single point with electric field gradients on a coarser k-mesh as a check (13 atoms, 420 k-points): 82 s on 4 vCPUs (Intel Xeon).", "r²SCAN single point (13 atoms, 420 k-points): 25 s on 16 vCPUs (AMD EPYC).", "Together these used 41 vCPU-minutes."]}}